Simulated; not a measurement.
{"material": "amorphous SiO₂/largely crystalline HfO₂ with an oxide layer of 50% Hg and 50% Zr", "family": "dipole layers between amorphous silica and largely crystalline hafnia", "design": {"dopant": "Zr", "codopant": "Hg", "share": 50}, "added_cations_1e14_per_cm2": {"Hg": 3.63, "Zr": 3.63}, "method": "Learned potentials made this structure. NEP89 quenched the two films, and PET-MAD relaxed them, and then, with every mass set to 25 u, melted the middle of the stack at 5000 K, held it at 3200 K for 4.5 ps, cooled it to 1400 K in 9 ps and then to 100 K, and relaxed it. r²SCAN at 500 eV (PAW, Γ point, dipole correction) then relaxed it for up to 12 steps, towards 0.12 eV/Å. Atoms tagged 0 stayed where the potentials put them, and those tagged 2 moved as one body. The undoped stacks' and crystalline oxides' values were calculated beforehand in the DFT code, with the same PAW files. A threshold shift is the vacuum step of a blank, which is the same stack with a layer of HfO₂, less this stack's.", "check_against_measurements": "This method missed its check: for six elements, differences between mean shifts were 0.32 V off, where 0.25 was allowed and predicting no change gives 0.44. That supports a large change's direction, and not its size. The other quantities are unchecked. No measured shift was compared for Hg. No measured shift was compared for Zr.", "limits": "There is no silicon channel, gate metal or fixed charge, and the layer was put at the interface by hand. The potentials have no explicit long-range electrostatics. PET-MAD's energies favour large dipoles more than r²SCAN's do, so it probably exaggerates differences between layers. The slab's free faces can set its gap. The melt's height is fixed by an assumed volume for each oxide, which the added thickness mostly repeats.", "note": "This is one small glass. Its step scatters from glass to glass by 0.6 to 1.2 V, depending on the layer, so only the mean of many is a prediction. A state's shares are as the DFT code divides it among the atoms, and another division would give other shares.", "zero_of_the_shifts": "The blank only adds HfO₂ to HfO₂, which should shift nothing, yet its vacuum step lies 0.26 ± 0.05 V from that of the stack with no layer, for an unknown cause. So the zero of these shifts is unsure by about that much, and those from the blank were mostly more negative than the measured ones.", "r2SCAN": {"vacuum_step_hafnia_less_silica_eV": -0.502, "slab_gap_eV": 1.518, "highest_filled_state_shares": {"Si": 0.0, "O": 0.95, "Hf": 0.05, "Zr": 0.0, "Hg": 0.0}, "lowest_empty_state_shares": {"Si": 0.04, "O": 0.46, "Hf": 0.0, "Zr": 0.0, "Hg": 0.5}, "threshold_shift_V": -1.125, "largest_force_left_eV_per_angstrom": 0.131, "dopants": {"Hg": {"effective_coordination_number": 2.99, "oxygen_bond_angstrom": 2.153, "share_of_its_oxygens_on_Si": 0.58, "share_of_its_oxygens_on_Hf": 0.42}, "Zr": {"effective_coordination_number": 5.53, "oxygen_bond_angstrom": 2.108, "share_of_its_oxygens_on_Si": 0.43, "share_of_its_oxygens_on_Hf": 0.62}}, "Si_O_Si_bridges": 40, "oxygens_on_one_Si": 16, "O_O_bonds": 0}, "structure_from_the_learned_potentials": {"cell_angstrom": [10.5, 10.5, 29.0], "elements": "Si Si O O Si O O Si O Si Si Si O O O O Si Si O O O O Si O O O O O Si O Si O O O O O Si O Si O Si O O O O O O O O O Si O Si Si Si Si O Si O O O O O Si Si O O O O O O Si O O O O O O Hf O O O O O Hf O O Hf O Hf O O Hf O O O Hf Hf O Hf Hf O O Hf O O O O Hf Hf O Hf Hf Hf O O O O Hf O O O O O O O Hf O Hf Hf O O Hf O O O O Hf Hf Hf O Hf O O O Zr O O O O O O O O Hg O Zr Zr Hg O Hg Zr O Hg", "tags": "10011110111001011101001010100101101010011100011111101000111000010011101011221221211222222111112112122221121222212121111222111111212221212121112211111111111111111111", "positions_angstrom": [[7.632, 5.191, 15.268], [10.06, 7.42, 6.195], [2.42, 7.739, 7.334], [3.216, 8.098, 9.711], [4.005, 2.228, 16.029], [0.731, 3.529, 9.348], [6.627, 5.43, 10.187], [6.4, 3.985, 6.742], [5.647, 10.271, 10.441], [2.465, 1.429, 11.856], [8.634, 2.219, 11.237], [7.18, 6.887, 5.889], [9.618, 8.591, 7.247], [6.36, 0.457, 12.914], [2.889, 2.609, 8.258], [0.801, 9.249, 9.602], [0.696, 3.379, 10.959], [7.858, 4.688, 9.41], [6.654, 5.325, 5.799], [0.062, 4.78, 11.536], [2.307, 5.9, 5.538], [6.117, 7.909, 5.158], [5.355, 4.746, 11.048], [0.992, 3.598, 6.732], [4.266, 4.363, 9.883], [8.722, 7.001, 5.33], [0.931, 6.677, 9.944], [6.251, 1.048, 8.306], [8.091, 9.01, 7.612], [4.45, 6.614, 14.472], [3.432, 8.661, 8.184], [2.078, 0.822, 10.419], [4.037, 1.146, 12.03], [0.709, 1.144, 8.179], [8.221, 3.383, 10.22], [4.889, 4.062, 7.311], [10.099, 6.077, 10.609], [2.571, 5.163, 8.012], [4.986, 8.916, 5.784], [1.534, 8.203, 11.932], [1.547, 0.093, 9.104], [9.165, 7.102, 11.473], [0.806, 8.001, 5.291], [0.138, 6.085, 6.956], [6.625, 2.439, 6.161], [2.377, 5.684, 17.943], [8.0, 0.921, 10.517], [9.472, 9.922, 14.255], [2.091, 3.035, 11.72], [9.122, 5.665, 9.387], [5.689, 6.553, 13.46], [2.778, 10.134, 8.177], [1.68, 8.058, 10.348], [1.266, 2.675, 8.067], [3.678, 4.028, 8.378], [6.469, 0.862, 6.681], [5.091, 6.108, 11.975], [5.109, 10.441, 11.992], [8.194, 2.504, 12.714], [7.447, 4.266, 7.941], [7.717, 10.283, 6.625], [4.834, 8.659, 7.39], [3.55, 8.438, 5.097], [6.89, 0.268, 9.583], [1.484, 5.181, 6.786], [7.299, 7.582, 7.375], [5.701, 3.528, 12.014], [7.674, 9.379, 9.133], [10.242, 2.104, 11.247], [5.354, 0.035, 5.756], [4.62, 8.941, 12.208], [2.321, 7.546, 5.719], [2.22, 0.755, 20.171], [1.924, 5.422, 15.064], [3.563, 4.366, 23.852], [6.008, 7.86, 23.9], [7.449, 0.998, 20.26], [6.328, 6.109, 22.088], [7.445, 0.861, 22.368], [4.972, 4.57, 20.087], [3.607, 6.105, 21.892], [2.423, 4.35, 20.247], [2.65, 2.729, 18.345], [8.862, 9.608, 21.891], [7.446, 4.36, 22.374], [8.816, 7.861, 23.848], [3.562, 0.861, 23.843], [2.197, 7.858, 22.369], [6.004, 0.856, 23.893], [0.25, 4.431, 14.944], [10.342, 2.484, 14.645], [0.011, 0.879, 16.757], [6.216, 0.768, 18.539], [6.654, 5.334, 13.96], [8.81, 0.863, 23.844], [2.917, 7.848, 20.139], [3.62, 9.772, 16.239], [10.11, 6.108, 23.477], [4.09, 7.857, 16.717], [2.197, 4.36, 22.374], [4.862, 9.606, 23.471], [6.327, 2.611, 22.085], [1.082, 9.609, 22.09], [6.524, 4.682, 18.606], [9.157, 5.623, 14.916], [6.007, 4.356, 23.903], [4.891, 5.956, 18.06], [8.856, 2.614, 21.891], [4.859, 6.107, 23.479], [2.194, 0.86, 22.372], [3.606, 2.616, 21.893], [1.045, 4.268, 18.587], [7.448, 7.858, 22.373], [4.031, 2.782, 19.855], [1.078, 6.108, 22.082], [0.077, 2.411, 19.147], [5.102, 9.756, 14.963], [0.131, 3.945, 16.8], [8.62, 2.512, 19.672], [8.814, 4.366, 23.849], [3.61, 9.606, 21.887], [1.077, 2.609, 22.082], [4.713, 2.198, 14.591], [1.951, 9.409, 15.198], [7.651, 4.234, 20.252], [6.965, 6.909, 19.146], [1.471, 1.15, 18.159], [8.11, 1.145, 17.954], [10.109, 9.608, 23.478], [3.538, 5.984, 19.662], [0.758, 7.856, 23.899], [0.753, 0.86, 23.901], [4.859, 2.609, 23.478], [5.369, 9.34, 18.584], [0.757, 4.356, 23.9], [8.227, 3.633, 17.921], [3.566, 7.859, 23.842], [3.587, 9.738, 19.782], [10.108, 2.609, 23.476], [6.038, 7.7, 17.482], [0.134, 5.642, 19.525], [7.041, 9.747, 14.641], [6.333, 9.607, 22.08], [8.856, 6.111, 21.891], [4.793, 0.896, 20.011], [0.66, 0.543, 14.765], [7.581, 3.558, 15.308], [2.55, 9.932, 18.039], [2.526, 1.407, 16.03], [6.955, 5.82, 16.608], [7.508, 1.108, 15.241], [4.767, 1.068, 16.981], [7.242, 8.732, 16.339], [4.046, 3.822, 16.38], [8.923, 6.538, 19.368], [1.663, 0.776, 13.073], [8.815, 2.221, 16.415], [6.466, 2.533, 13.696], [9.786, 8.487, 12.872], [6.726, 7.851, 13.386], [3.01, 8.406, 13.529], [3.535, 5.762, 16.2], [5.753, 2.782, 18.598], [6.831, 7.828, 11.082]]}, "structure_after_r2SCAN": {"cell_angstrom": [10.5, 10.5, 29.0], "elements": "Si Si O O Si O O Si O Si Si Si O O O O Si Si O O O O Si O O O O O Si O Si O O O O O Si O Si O Si O O O O O O O O O Si O Si Si Si Si O Si O O O O O Si Si O O O O O O Si O O O O O O Hf O O O O O Hf O O Hf O Hf O O Hf O O O Hf Hf O Hf Hf O O Hf O O O O Hf Hf O Hf Hf Hf O O O O Hf O O O O O O O Hf O Hf Hf O O Hf O O O O Hf Hf Hf O Hf O O O Zr O O O O O O O O Hg O Zr Zr Hg O Hg Zr O Hg", "tags": "10011110111001011101001010100101101010011100011111101000111000010011101011221221211222222111112112122221121222212121111222111111212221212121112211111111111111111111", "positions_angstrom": [[7.159, 4.896, 15.535], [10.06, 7.42, 6.195], [2.42, 7.739, 7.334], [3.189, 8.072, 9.697], [3.663, 1.962, 16.042], [0.737, 3.496, 9.377], [6.535, 5.32, 10.295], [6.4, 3.985, 6.742], [5.488, 10.485, 10.416], [2.257, 1.261, 11.94], [8.523, 2.181, 11.302], [7.18, 6.887, 5.889], [9.618, 8.591, 7.247], [6.181, 0.251, 13.015], [2.889, 2.609, 8.258], [0.777, 9.222, 9.553], [0.651, 3.328, 10.992], [7.781, 4.642, 9.455], [6.654, 5.325, 5.799], [0.016, 4.74, 11.547], [2.307, 5.9, 5.538], [6.117, 7.909, 5.158], [5.263, 4.536, 11.121], [0.992, 3.598, 6.732], [4.213, 4.292, 9.896], [8.722, 7.001, 5.33], [0.854, 6.702, 10.075], [6.251, 1.048, 8.306], [8.091, 9.01, 7.612], [3.956, 6.278, 14.523], [3.432, 8.661, 8.184], [2.018, 0.783, 10.424], [3.756, 0.745, 12.267], [0.709, 1.144, 8.179], [8.104, 3.318, 10.246], [4.889, 4.062, 7.311], [10.018, 6.045, 10.674], [2.571, 5.163, 8.012], [4.986, 8.916, 5.784], [1.592, 8.386, 11.926], [1.527, 0.078, 9.089], [9.024, 7.015, 11.549], [0.806, 8.001, 5.291], [0.138, 6.085, 6.956], [6.625, 2.439, 6.161], [1.783, 5.261, 18.107], [7.931, 0.856, 10.593], [9.212, 9.768, 14.34], [2.012, 2.902, 11.784], [9.04, 5.635, 9.451], [5.336, 6.184, 13.68], [2.778, 10.134, 8.177], [1.659, 8.081, 10.355], [1.266, 2.675, 8.067], [3.678, 4.028, 8.378], [6.469, 0.862, 6.681], [4.91, 5.811, 12.121], [5.017, 10.295, 11.963], [8.046, 2.447, 12.781], [7.447, 4.266, 7.941], [7.717, 10.283, 6.625], [4.834, 8.659, 7.39], [3.55, 8.438, 5.097], [6.83, 0.258, 9.605], [1.484, 5.181, 6.786], [7.299, 7.582, 7.375], [5.574, 3.247, 11.993], [7.612, 9.394, 9.11], [10.13, 2.11, 11.266], [5.354, 0.035, 5.756], [4.821, 8.681, 12.019], [2.321, 7.546, 5.719], [1.406, 0.253, 20.4], [1.382, 5.142, 15.299], [2.79, 3.994, 24.059], [5.235, 7.489, 24.107], [6.711, 0.65, 20.464], [5.555, 5.737, 22.295], [6.672, 0.489, 22.575], [4.278, 4.242, 20.279], [2.834, 5.734, 22.098], [1.732, 3.969, 20.436], [1.969, 2.291, 18.534], [8.089, 9.236, 22.098], [6.672, 3.988, 22.581], [8.043, 7.489, 24.056], [2.789, 0.49, 24.05], [1.424, 7.486, 22.576], [5.23, 0.484, 24.1], [-0.322, 4.202, 15.188], [10.038, 2.296, 14.76], [-0.43, 0.633, 16.877], [5.556, 0.413, 18.737], [6.166, 4.889, 14.212], [8.037, 0.491, 24.051], [2.187, 7.49, 20.296], [3.09, 9.534, 16.285], [9.337, 5.736, 23.684], [3.585, 7.572, 16.768], [1.424, 3.988, 22.581], [4.088, 9.234, 23.678], [5.554, 2.239, 22.292], [0.309, 9.237, 22.297], [5.855, 4.34, 18.813], [8.623, 5.485, 15.196], [5.234, 3.984, 24.11], [4.24, 5.706, 18.292], [8.082, 2.242, 22.098], [4.086, 5.735, 23.686], [1.42, 0.489, 22.579], [2.833, 2.245, 22.1], [0.385, 3.922, 18.772], [6.675, 7.486, 22.58], [3.359, 2.454, 20.072], [0.304, 5.736, 22.289], [-0.64, 2.096, 19.363], [4.523, 9.476, 14.874], [-0.548, 3.624, 17.017], [7.893, 2.171, 19.898], [8.041, 3.994, 24.056], [2.836, 9.234, 22.094], [0.303, 2.237, 22.289], [4.558, 2.106, 14.712], [1.563, 9.17, 15.148], [6.931, 3.886, 20.467], [6.349, 6.553, 19.371], [0.763, 0.762, 18.51], [7.473, 0.802, 18.168], [9.336, 9.236, 23.686], [2.841, 5.636, 19.871], [-0.015, 7.484, 24.106], [-0.02, 0.489, 24.108], [4.085, 2.237, 23.685], [4.723, 8.967, 18.865], [-0.016, 3.985, 24.106], [7.544, 3.292, 18.145], [2.793, 7.488, 24.049], [2.898, 9.357, 19.964], [9.334, 2.237, 23.683], [5.433, 7.406, 17.724], [-0.458, 5.348, 19.682], [6.463, 9.441, 14.821], [5.56, 9.235, 22.287], [8.083, 5.739, 22.098], [4.034, 0.547, 20.158], [0.392, 0.414, 14.802], [7.349, 3.273, 15.489], [2.047, 9.718, 18.126], [2.248, 1.142, 15.823], [6.343, 5.5, 16.808], [7.134, 0.801, 15.362], [4.346, 0.759, 17.017], [6.533, 8.615, 16.627], [3.572, 3.519, 16.556], [8.299, 6.192, 19.604], [1.273, 0.676, 13.046], [8.334, 1.845, 16.682], [6.308, 2.303, 13.792], [9.426, 8.417, 12.944], [6.352, 7.464, 13.823], [2.883, 7.904, 13.474], [2.995, 5.451, 16.408], [5.088, 2.422, 18.846], [6.577, 7.614, 11.307]]}, "run_times": ["melt and quench of 2 cells with the learned potential PET-MAD, 64 runs (164 atoms): 2,432 to 6,068 s each on 4 vCPUs (AMD EPYC, Intel Xeon).", "r²SCAN relaxation, 117 runs (164 atoms): 139 to 2,108 s each on 16 vCPUs (AMD EPYC, Intel Xeon).", "HSE06 single point, 2 runs (164 atoms): 415 to 482 s each on 16 vCPUs (AMD EPYC)."]}